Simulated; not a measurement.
{"formula": "La6WO12", "space_group": "R-3", "property": "point defect", "of": {"defect": "interstitial O"}, "method": {"name": "HSE06 supercell at one k-point, with the atoms held where r²SCAN left them after a search in PBEsol, and corrected for its size", "program": "VASP 6.6.1, with our DFT code for the band gap and the permittivities, and pydefect 0.10.1 for the correction", "known_error": "This sort of defect wasn't checked systematically, but donors' levels deeper than 0.1 eV were 0.3 eV from measured ones on average, and anion vacancies' 0.5 eV."}, "notes": ["Charges from +4 to −2 were calculated, in a supercell of 57 atoms whose images lie 9.9 Å apart. There, at one mean-value k-point, away from Γ, VASP relaxed 28 defect structures with PBEsol, and then, with r²SCAN, the best at each charge that the defect held. A relaxation stops, often at its first step in the second functional, once it is predicted to gain under 4 meV more in the first or 8 meV in the second, and that gain is counted. One that runs out of steps may have up to 50 meV left. The size correction (after Kumagai and Oba) uses a static permittivity of 20 to 29 by axis.", "Only its likeliest places were calculated, so a lower one may have been missed. Only the nearest neighbours are listed, so longer bonds may be left out.", "In such a compound of W, HSE06's gap may be too wide as well as too narrow, and the levels' depths err with it.", "The remaining notes are on the crystal's structure and ground state.", "In a wide-gap oxide of Ti, V, Nb, Ta, Mo or W, the gap in r²SCAN is typically 0 to 15% below the measured edge of absorption, by our tests."], "caution": "Some of these results are doubtful; see the notes after them.", "values": {"host_band_gap_eV": 4.57, "stable_charges": null, "transition_levels": [{"charges": "+2/0", "above_valence_band_eV": 1.02, "below_conduction_band_eV": 3.55}, {"charges": "0/-2", "above_valence_band_eV": 1.96, "below_conduction_band_eV": 2.61}]}, "structure": {"cell": {"a": 10.305, "c": 9.935}, "sites": [["La", "18f", 0.0477, 0.7916, 0.6487], ["W", "3a", 0, 0, 0], ["O", "18f", 0.0372, 0.8095, 0.4045], ["O", "18f", 0.04, 0.8649, 0.8937]], "relaxed_in": "r²SCAN", "starting_structure": "a calculated one from the Alexandria database"}, "ground_state": {"method": "r²SCAN", "program": "our DFT code", "energy_above_hull_meV_per_atom": 0, "magnetic_order": "none"}, "notes_on_the_results": {"notes": ["VASP then ran HSE06 on five of the defect's structures and on the perfect cell, with the atoms held. Those are the states that were stable in r²SCAN or might become so, and the hybrid hasn't tested any other charge. The valence-band top is the perfect cell's highest level, moved by r²SCAN's step from its k-point to the true top, and the gap of 4.6 eV is HSE06's by our DFT code. These values leave out spin–orbit coupling, which narrows the ground state's gap by 0.10 eV.", "The study in r²SCAN has these doubts. A separate search, for the crystal's doping limits, found this defect lower, with a formation energy at the valence-band top of 9.80 eV at a charge of −3. So which charges are stable isn't settled, nor is any level or energy that this undercuts. The hybrid ran only on its structures, so a level beside a charge of −3 isn't settled here either.", "As the Fermi level rises through the gap, the defect's charge seems to go from +2 to 0, then −2. (+2/0) lies 1.02 eV above the valence-band top and 3.55 eV below the conduction-band bottom. It takes more than one electron at once (negative U), and there the charge +1 lies 0.41 eV higher. (0/−2) lies 1.96 eV above the valence-band top and 2.61 eV below the conduction-band bottom. It takes more than one electron at once (negative U), and there the charge −1 lies 0.47 eV higher.", "Counting from the valence-band top, the study from r²SCAN's energies, in the same gap, has (+2/0) at 0.96 eV; (0/−2) at 1.84 eV.", "At a charge of −2, it has 3 La at 2.22 Å and 3 O at 2.68 Å. At a charge of 0, it has 1 O at 1.50 Å. At a charge of +2, it has 2 O at 1.49 Å.", "At a charge of +2, HSE06 leaves a force of 1.4 eV/Å, net of any in the perfect cell, on an atom, so that state might gain up to some tenths of an eV by relaxing."]}, "run_times": {"this_property": ["Our DFT code, r²SCAN single point (19 atoms, 54 k-points): 10 s on 4 vCPUs (AMD EPYC).", "Our DFT code, HSE06 single point with band energies (19 atoms, 3×3×3 k-mesh, bands at 3 k-points): 98 s on 16 vCPUs (AMD EPYC).", "Our DFT code, r²SCAN single point with band energies (19 atoms, 81 k-points, bands at 4 k-points): 17 s on 4 vCPUs (AMD EPYC).", "Our DFT code, r²SCAN DFPT Γ-point phonons, permittivity and Born charges with their ground state (19 atoms, 54 k-points, further k-points of its own for the field's response): 55 s on 16 vCPUs (AMD EPYC).", "pydefect, finite-size charge corrections, 30 runs: 2 to 4 s each on 4 vCPUs, summing to 69 s.", "Its runs, timed or not, include those on the perfect crystal, and the semilocal search for the defect's structures."]}}